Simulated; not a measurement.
{"formula": "Bi4MgS7", "space_group": "Cm", "property": "spontaneous polarisation and its reversal", "method": {"name": "r²SCAN+rVV10, by the Berry phase along a path from a relaxed non-polar structure, at 0 K", "program": "The DFT code, with our own scripts for that structure, the path, the branch and the barrier", "known_error": "In our tests on 22 ferroelectric phases, the polarisation at 0 K was typically 28% from the one measured at finite temperature and usually too high, by half or more in all five with barriers under 5 meV per atom. At worst it was 6.6 times the measured one in SrBi₂Ta₂O₉ and 3.5 times in Sn₂P₂S₆, or 1.9 and 2.3 times other published values, which we took up only after seeing those misses. No measurement tests the barrier or the field."}, "notes": ["The polarisation is the change from the reference, a non-polar structure halfway to the reversed crystal, on the one branch that the Berry phase follows over 7 points of a path from there to the crystal, which are interpolated and not relaxed. It is the charge that this route carries, and one that moves other atoms, or turns whole molecules, can give another size or the opposite sign.", "The components add as vectors along the cell's oblique axes, and so aren't projections.", "The reference was relaxed with its symmetry held, and is given with its own axes, origin and order of sites.", "The search went on to far references, which take a large shear, or a shift of over 1.2 Å for some atom or 0.56 Å as a root mean square.", "Of three far references that were found, DFT was given only the two that a learned potential, PET-OMat, chose after relaxing each itself. No value here is the potential's.", "Where a cation has a lone pair, as Pb, Bi and Sn can, r²SCAN can greatly overstate the polar distortion, as it did in PbTiO₃ and Sn₂P₂S₆.", "Spin–orbit coupling, which the path leaves out, may narrow the gap along it, and if it closes the gap the polarisation doesn't hold.", "The remaining notes are on the crystal's structure and ground state.", "Without spin–orbit coupling, the gap in r²SCAN+rVV10 of a compound of Pb, Bi or Po can be far wider than the real one, as it is in PbTe and Bi₂Te₃.", "With spin–orbit coupling a gap in r²SCAN+rVV10 is usually too narrow, so it needn't be nearer the real one than the gap without."], "caution": "Some of these results are doubtful; see the notes after them.", "structure": {"cell": {"a": 12.886, "b": 3.947, "c": 12.023, "beta": 105.45}, "sites": [["Bi", "2a", 0, 0, 0], ["Bi", "2a", 0.1488, 0, 0.4322], ["Bi", "2a", 0.3107, 0, 0.1561], ["Bi", "2a", 0.6603, 0, 0.7467], ["Mg", "2a", 0.8982, 0, 0.5737], ["S", "2a", 0.0268, 0, 0.7719], ["S", "2a", 0.2847, 0, 0.6383], ["S", "2a", 0.3425, 0, 0.9466], ["S", "2a", 0.528, 0, 0.5348], ["S", "2a", 0.6608, 0, 0.0412], ["S", "2a", 0.7701, 0, 0.3745], ["S", "2a", 0.9664, 0, 0.2128]], "relaxed_in": "r²SCAN+rVV10", "starting_structure": "a calculated one from the Alexandria database"}, "values": {"spontaneous_polarisation_μC_per_cm2": 0.9, "switching_barrier_upper_bound_meV_per_atom": 14.0, "polar_well_depth_upper_bound_meV_per_atom": -13.7, "ideal_switching_field_upper_bound_MV_per_cm": null, "its_components_along_the_axes_μC_per_cm2": {"a": -0.8, "c": -0.6}, "quanta_between_branches_μC_per_cm2": {"a": 70.0, "c": 65.4}, "shifts_along_the_polarisation_Å": {"Bi1": -0.04, "Bi2": -0.17, "Bi3": -0.02, "Bi4": 0.01, "Mg": 0.06, "S1": 0.09, "S2": -0.14, "S3": -0.1, "S4": -0.02, "S5": 0.1, "S6": 0.03, "S7": 0.05}, "reference_band_gap_eV": 1.47, "reference_energy_above_the_crystal_meV_per_atom": -13.7, "reference_structure": {"space_group": "C2/m", "cell": {"a": 12.858, "b": 3.955, "c": 11.896, "beta": 104.72}, "sites": [["Bi", "4i", 0.1204, 0, 0.425], ["Bi", "4i", 0.3193, 0, 0.1627], ["Mg", "2a", 0, 0, 0], ["S", "2d", 0, 0.5, 0.5], ["S", "4i", 0.0316, 0, 0.8009], ["S", "4i", 0.2573, 0, 0.6434], ["S", "4i", 0.3515, 0, 0.9534]]}}, "ground_state": {"method": "r²SCAN+rVV10", "program": "dft", "energy_above_hull_meV_per_atom": 18, "magnetic_order": "none"}, "notes_on_the_results": {"notes": ["The shifts of the crystal's sites run from the reference to the crystal, and are measured from the mean of the S atoms. The largest shift in any direction is 0.85 Å, of S.", "Barrier to reversal: at most 14.0 meV per atom, which is the rise out of the reference, since that lies lower. The crystal needs only 0.4 meV per atom, or less, to fall into it, over a hump at 17% of the way. The points between the two are interpolated and not relaxed, and another route could be easier.", "No switching field is given, since that needs a clear barrier, and a polarisation that is sizeable and grows steadily all along the path.", "The path has a gap at every point that was calculated.", "A far one, in space group P2/m, lies 215 meV per atom above the crystal. It gives no polarisation, since it has no gap, or one under 0.15 eV, in r²SCAN+rVV10 (whose gaps are usually too narrow).", "The reference lies below the crystal, so the crystal is at best metastable."]}, "run_times": {"this_property": ["r²SCAN+rVV10 relaxation, 9 runs (12 atoms): from 12 s (140 k-points, 2 steps) to 32 s (336 k-points, 6 steps) on 16 vCPUs (AMD EPYC), summing to 3.3 min.", "r²SCAN+rVV10 single point with band energies, 5 runs (12 atoms): from 8 s (36 k-points, bands at 68 k-points) to 21 s (80 k-points, bands at 46 k-points) on 16 vCPUs, summing to 68 s.", "r²SCAN+rVV10 single point with band energies (12 atoms, 36 k-points, bands at 15 k-points): 14 s on 4 vCPUs (AMD EPYC).", "r²SCAN+rVV10 single point with Berry-phase polarisation, 7 runs (12 atoms, 243 k-points): 65 s to 2.5 min each on 16 vCPUs (AMD EPYC), summing to 11 min.", "The learned potential PET-OMat, screening of polarisation-switching paths (12 atoms, 3 paths): 19 s on 4 vCPUs (Intel Xeon).", "Together these used 4.1 vCPU-hours."]}}